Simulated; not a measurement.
{"material": "amorphous SiO₂/largely crystalline HfO₂ with an oxide layer of 75% Al and 25% Ti", "family": "dipole layers between amorphous silica and largely crystalline hafnia", "design": {"dopant": "Al", "codopant": "Ti", "share": 25}, "added_cations_1e14_per_cm2": {"Al": 5.44, "Ti": 1.81}, "method": "Learned potentials made this structure. NEP89 quenched the two films, and PET-MAD relaxed them, and then, with every mass set to 25 u, melted the middle of the stack at 5000 K, held it at 3200 K for 4.5 ps, cooled it to 1400 K in 9 ps and then to 100 K, and relaxed it. r²SCAN at 500 eV (PAW, Γ point, dipole correction) then relaxed it for up to 12 steps, towards 0.12 eV/Å. Atoms tagged 0 stayed where the potentials put them, and those tagged 2 moved as one body. The undoped stacks' and crystalline oxides' values were calculated beforehand in the DFT code, with the same PAW files. A threshold shift is the vacuum step of a blank, which is the same stack with a layer of HfO₂, less this stack's.", "check_against_measurements": "This method missed its check: for six elements, differences between mean shifts were 0.32 V off, where 0.25 was allowed and predicting no change gives 0.44. That supports a large change's direction, and not its size. The other quantities are unchecked. Measured with Al alone, in other stacks: +40 mV for each 10¹⁴/cm² (Suarez-Segovia et al., IEEE Electron Device Letters), and +0.12 V for 0.56 nm of its oxide (Zheng et al., IEEE Transactions on Electron Devices, 2022). Measured with Ti alone, in other stacks: about +0.25 V for 1 nm of its oxide (Maeng et al., Applied Physics Letters 96, 082905, 2010).", "limits": "There is no silicon channel, gate metal or fixed charge, and the layer was put at the interface by hand. The potentials have no explicit long-range electrostatics. PET-MAD's energies favour large dipoles more than r²SCAN's do, so it probably exaggerates differences between layers. The slab's free faces can set its gap. The melt's height is fixed by an assumed volume for each oxide, which the added thickness mostly repeats.", "note": "This is one small glass. Its step scatters from glass to glass by 0.6 to 1.2 V, depending on the layer, so only the mean of many is a prediction. A state's shares are as the DFT code divides it among the atoms, and another division would give other shares.", "zero_of_the_shifts": "The blank only adds HfO₂ to HfO₂, which should shift nothing, yet its vacuum step lies 0.26 ± 0.05 V from that of the stack with no layer, for an unknown cause. So the zero of these shifts is unsure by about that much, and those from the blank were mostly more negative than the measured ones.", "threshold_shift_of_all_cells_V": {"mean": 0.167, "standard_error": 0.069, "cells": 128, "mean_from_the_stack_with_no_layer": 0.431}, "r2SCAN": {"vacuum_step_hafnia_less_silica_eV": -1.559, "slab_gap_eV": 3.756, "highest_filled_state_shares": {"O": 0.95, "Si": 0.04, "Hf": 0.0, "Al": 0.01, "Ti": 0.0}, "lowest_empty_state_shares": {"O": 0.19, "Si": 0.0, "Hf": 0.04, "Al": 0.01, "Ti": 0.76}, "threshold_shift_V": -0.131, "largest_force_left_eV_per_angstrom": 0.828, "dopants": {"Al": {"effective_coordination_number": 3.92, "oxygen_bond_angstrom": 1.769, "share_of_its_oxygens_on_Si": 0.48, "share_of_its_oxygens_on_Hf": 0.52}, "Ti": {"effective_coordination_number": 4.3, "oxygen_bond_angstrom": 1.846, "share_of_its_oxygens_on_Si": 0.22, "share_of_its_oxygens_on_Hf": 0.56}}, "Si_O_Si_bridges": 40, "oxygens_on_one_Si": 15, "O_O_bonds": 0}, "structure_from_the_learned_potentials": {"cell_angstrom": [10.5, 10.5, 29.0], "elements": "O O O O O O O O O Si O O Si Si O Si Si Si O O O O O O O Si O O O O O Si O O O O O O O O O O Si Si Si O Si O O O Si O O O Si Si O O Si Si Si O Si O Si Si O O Si O Si Si O Hf O O O O O O O Hf Hf O O O Hf Hf O Hf O O O Hf Hf O Hf O O O Hf O O O O O O Hf O O O O Hf O O Hf O Hf Hf O O O O Hf O Hf O O O O O Hf O Hf Hf O Hf Hf O Hf O Hf O O O Al Al O O Ti O Al O Al O O Ti Al O O O Al O O O", "tags": "100100010010101110101101110110001101111000110010000000101110111110110000222121121221112121122211111112121211212221111122122112111222221221222122111111111111111111111", "positions_angstrom": [[1.166, 0.562, 10.606], [7.977, 2.748, 7.097], [0.426, 9.484, 7.679], [2.054, 8.688, 11.931], [2.584, 2.646, 5.969], [4.185, 0.449, 6.43], [9.515, 9.741, 5.492], [1.764, 5.725, 10.203], [2.039, 4.202, 7.996], [7.746, 1.691, 8.292], [10.348, 9.506, 13.048], [6.371, 1.012, 7.836], [2.429, 0.84, 9.698], [0.568, 9.525, 6.053], [9.91, 7.197, 12.264], [5.286, 5.118, 9.917], [2.299, 5.18, 11.639], [9.56, 9.828, 8.467], [5.928, 0.19, 10.592], [1.297, 8.131, 5.555], [8.49, 6.01, 10.425], [3.434, 10.096, 9.965], [8.597, 4.931, 5.855], [7.302, 7.762, 12.032], [7.552, 2.148, 9.836], [1.703, 2.806, 13.366], [0.085, 3.268, 6.467], [8.093, 5.569, 13.146], [5.755, 5.884, 11.223], [8.351, 9.051, 7.712], [9.152, 0.88, 8.297], [5.559, 10.349, 7.088], [3.247, 2.168, 10.146], [8.537, 0.256, 14.73], [2.138, 6.81, 7.731], [2.683, 0.643, 15.162], [9.827, 9.315, 9.993], [5.51, 2.723, 11.304], [1.387, 4.009, 12.254], [9.245, 4.48, 8.439], [2.243, 1.184, 8.122], [7.773, 6.522, 7.806], [8.443, 6.566, 11.946], [3.041, 7.912, 12.924], [9.147, 3.828, 6.931], [1.614, 5.299, 5.673], [3.905, 2.773, 11.453], [8.038, 7.598, 5.47], [1.598, 0.23, 5.72], [6.657, 4.666, 9.066], [1.607, 3.85, 6.477], [4.051, 5.562, 8.989], [10.165, 6.702, 6.835], [6.602, 9.758, 5.949], [6.649, 1.568, 11.041], [1.216, 6.734, 6.396], [0.542, 1.716, 13.386], [4.681, 7.918, 12.75], [4.95, 9.633, 9.853], [2.69, 1.112, 6.552], [5.765, 7.466, 11.683], [2.683, 6.301, 12.702], [10.169, 7.947, 13.698], [5.265, 8.151, 10.342], [4.18, 0.887, 15.674], [8.066, 5.465, 8.987], [3.766, 4.407, 11.203], [7.41, 1.407, 12.431], [8.619, 6.443, 6.434], [5.19, 9.317, 8.32], [2.451, 5.576, 8.744], [8.099, 9.102, 6.1], [5.556, 3.962, 21.713], [4.086, 7.462, 23.1], [2.79, 2.215, 23.475], [4.042, 9.221, 19.361], [5.232, 9.212, 23.526], [9.058, 7.619, 17.603], [7.247, 3.741, 17.629], [8.085, 3.963, 21.523], [3.565, 5.308, 15.991], [6.672, 5.712, 22.004], [1.422, 2.215, 22.0], [9.349, 2.159, 19.491], [9.403, 5.867, 19.36], [1.547, 9.23, 19.882], [1.423, 9.214, 21.998], [2.591, 7.721, 19.061], [10.484, 2.212, 23.527], [2.829, 0.402, 19.42], [4.314, 2.436, 16.369], [2.791, 9.217, 23.473], [2.789, 5.718, 23.474], [4.086, 0.462, 23.103], [8.34, 4.008, 19.431], [1.958, 3.414, 17.626], [2.863, 3.867, 19.383], [5.434, 0.77, 14.67], [6.419, 6.089, 15.529], [4.086, 2.024, 19.344], [5.598, 9.182, 17.894], [2.836, 7.464, 21.516], [1.66, 0.649, 17.788], [5.231, 5.711, 23.526], [1.595, 2.223, 19.896], [8.04, 5.715, 23.479], [6.964, 5.566, 19.941], [5.612, 2.534, 18.141], [0.306, 3.964, 21.714], [7.093, 9.211, 19.748], [0.307, 7.464, 21.713], [10.484, 9.214, 23.526], [9.337, 7.463, 23.106], [9.827, 2.19, 16.246], [6.846, 2.409, 19.875], [2.344, 7.024, 15.854], [6.388, 0.667, 18.116], [8.856, 9.313, 16.367], [4.085, 3.961, 23.104], [8.086, 0.464, 21.521], [9.778, 4.024, 17.903], [8.042, 2.216, 23.48], [8.087, 7.462, 21.521], [0.242, 2.116, 17.959], [9.017, 5.234, 15.889], [6.673, 2.214, 22.006], [9.224, 0.001, 17.991], [6.93, 9.217, 16.446], [3.037, 8.294, 14.503], [2.836, 0.464, 21.517], [5.558, 0.464, 21.714], [9.338, 0.462, 23.104], [0.307, 0.464, 21.71], [1.421, 5.715, 22.0], [5.299, 5.862, 17.065], [5.232, 2.213, 23.53], [6.674, 9.213, 22.003], [7.979, 0.614, 19.386], [5.56, 7.463, 21.712], [9.336, 3.963, 23.107], [8.041, 9.216, 23.478], [7.914, 7.272, 19.383], [2.833, 3.964, 21.519], [10.483, 5.714, 23.528], [0.261, 9.969, 15.604], [10.26, 0.435, 14.214], [1.855, 10.106, 16.35], [4.0, 7.37, 17.443], [7.46, 2.854, 15.071], [7.137, 1.337, 14.248], [3.205, 2.293, 12.809], [7.978, 6.179, 14.779], [4.201, 10.331, 16.932], [8.614, 3.502, 16.278], [0.748, 7.182, 14.603], [6.338, 7.245, 18.169], [9.95, 5.896, 17.479], [2.926, 3.657, 16.15], [1.152, 6.152, 17.316], [2.18, 5.767, 19.754], [4.612, 4.376, 18.388], [0.578, 9.545, 11.284], [1.945, 3.482, 14.78], [1.904, 8.543, 17.193], [8.817, 7.848, 14.674]]}, "structure_after_r2SCAN": {"cell_angstrom": [10.5, 10.5, 29.0], "elements": "O O O O O O O O O Si O O Si Si O Si Si Si O O O O O O O Si O O O O O Si O O O O O O O O O O Si Si Si O Si O O O Si O O O Si Si O O Si Si Si O Si O Si Si O O Si O Si Si O Hf O O O O O O O Hf Hf O O O Hf Hf O Hf O O O Hf Hf O Hf O O O Hf O O O O O O Hf O O O O Hf O O Hf O Hf Hf O O O O Hf O Hf O O O O O Hf O Hf Hf O Hf Hf O Hf O Hf O O O Al Al O O Ti O Al O Al O O Ti Al O O O Al O O O", "tags": "100100010010101110101101110110001101111000110010000000101110111110110000222121121221112121122211111112121211212221111122122112111222221221222122111111111111111111111", "positions_angstrom": [[0.988, 0.642, 10.547], [7.977, 2.748, 7.097], [0.426, 9.484, 7.679], [2.004, 8.866, 11.783], [2.584, 2.646, 5.969], [4.185, 0.449, 6.43], [9.515, 9.741, 5.492], [1.638, 5.821, 10.132], [2.039, 4.202, 7.996], [7.746, 1.691, 8.292], [10.161, 9.69, 12.948], [6.371, 1.012, 7.836], [2.247, 1.063, 9.715], [0.568, 9.525, 6.053], [9.697, 7.345, 12.294], [5.291, 4.965, 9.875], [1.946, 5.371, 11.668], [9.56, 9.828, 8.467], [5.806, 0.477, 10.507], [1.297, 8.131, 5.555], [8.444, 6.017, 10.444], [3.436, 10.536, 9.963], [8.597, 4.931, 5.855], [7.094, 7.86, 11.873], [7.523, 2.276, 9.789], [1.494, 3.001, 13.307], [0.085, 3.268, 6.467], [7.846, 5.771, 13.169], [5.656, 5.946, 11.067], [8.351, 9.051, 7.712], [9.152, 0.88, 8.297], [5.559, 10.349, 7.088], [2.707, 2.543, 10.15], [8.187, 0.628, 14.471], [2.138, 6.81, 7.731], [2.427, 0.998, 15.175], [9.761, 9.292, 9.98], [5.135, 3.199, 10.616], [1.039, 4.145, 12.192], [9.245, 4.48, 8.439], [2.243, 1.184, 8.122], [7.773, 6.522, 7.806], [8.254, 6.679, 11.912], [2.829, 8.002, 12.859], [9.147, 3.828, 6.931], [1.614, 5.299, 5.673], [3.537, 3.104, 11.355], [8.038, 7.598, 5.47], [1.598, 0.23, 5.72], [6.657, 4.666, 9.066], [1.607, 3.85, 6.477], [4.051, 5.562, 8.989], [10.165, 6.702, 6.835], [6.602, 9.758, 5.949], [6.346, 1.939, 10.838], [1.216, 6.734, 6.396], [0.33, 1.918, 13.325], [4.454, 7.557, 12.826], [4.838, 9.846, 9.817], [2.69, 1.112, 6.552], [5.543, 7.473, 11.632], [2.076, 6.513, 12.779], [9.881, 8.193, 13.674], [4.889, 8.437, 10.535], [3.881, 1.342, 15.736], [8.066, 5.465, 8.987], [3.455, 4.705, 11.491], [6.729, 2.067, 12.373], [8.619, 6.443, 6.434], [5.19, 9.317, 8.32], [2.451, 5.576, 8.744], [8.099, 9.102, 6.1], [5.322, 4.44, 21.631], [3.852, 7.941, 23.018], [2.556, 2.694, 23.393], [3.763, 9.653, 19.327], [4.998, 9.69, 23.444], [8.685, 8.024, 17.456], [7.068, 4.169, 17.595], [7.851, 4.442, 21.441], [3.272, 5.791, 15.912], [6.438, 6.19, 21.922], [1.187, 2.693, 21.918], [9.12, 2.61, 19.389], [9.139, 6.42, 19.312], [1.274, 9.721, 19.787], [1.189, 9.692, 21.916], [2.266, 8.17, 18.97], [10.25, 2.69, 23.445], [2.595, 0.851, 19.284], [4.061, 2.931, 16.291], [2.557, 9.695, 23.391], [2.555, 6.196, 23.392], [3.852, 0.94, 23.021], [8.13, 4.501, 19.38], [1.767, 3.963, 17.531], [2.661, 4.351, 19.319], [5.123, 1.112, 14.729], [6.185, 6.439, 15.537], [3.857, 2.497, 19.283], [5.356, 9.7, 17.927], [2.602, 7.942, 21.434], [1.319, 1.162, 17.728], [4.996, 6.19, 23.443], [1.372, 2.737, 19.808], [7.806, 6.193, 23.397], [6.723, 6.032, 19.847], [5.386, 2.976, 18.093], [0.072, 4.443, 21.632], [6.785, 9.694, 19.69], [0.073, 7.943, 21.63], [10.25, 9.692, 23.444], [9.102, 7.942, 23.024], [9.473, 2.667, 16.317], [6.614, 2.888, 19.804], [2.101, 7.542, 15.833], [6.232, 1.152, 18.018], [8.446, 9.711, 16.251], [3.85, 4.44, 23.022], [7.852, 0.942, 21.439], [9.687, 4.599, 18.005], [7.808, 2.694, 23.398], [7.853, 7.941, 21.439], [0.057, 2.742, 17.926], [8.785, 5.607, 15.868], [6.439, 2.692, 21.923], [8.859, 0.226, 17.929], [6.525, 9.649, 16.325], [2.801, 8.621, 14.359], [2.601, 0.942, 21.435], [5.324, 0.942, 21.631], [9.104, 0.94, 23.022], [0.073, 0.942, 21.627], [1.187, 6.194, 21.918], [4.996, 6.346, 17.03], [4.998, 2.691, 23.448], [6.44, 9.692, 21.921], [7.783, 1.072, 19.306], [5.326, 7.941, 21.63], [9.102, 4.441, 23.025], [7.807, 9.694, 23.396], [7.624, 7.758, 19.3], [2.599, 4.442, 21.437], [10.249, 6.192, 23.446], [-0.143, 10.379, 15.505], [9.919, 0.659, 14.002], [1.382, 10.639, 16.298], [3.684, 7.824, 17.399], [7.083, 3.232, 15.055], [6.749, 1.749, 14.19], [3.018, 2.461, 12.734], [7.712, 6.507, 14.748], [3.948, 10.992, 17.138], [8.256, 3.915, 16.194], [0.42, 7.563, 14.712], [6.015, 7.735, 18.131], [9.718, 6.397, 17.444], [2.702, 4.128, 16.031], [0.923, 6.822, 17.447], [1.943, 6.219, 19.721], [4.409, 4.845, 18.318], [0.482, 9.614, 11.23], [1.753, 3.751, 14.685], [1.701, 9.12, 17.086], [8.482, 8.184, 14.571]]}, "run_times": ["melt and quench of 2 cells with the learned potential PET-MAD, 64 runs (165 atoms): 2,324 to 6,083 s each on 4 vCPUs (AMD EPYC, Intel Xeon).", "r²SCAN relaxation, 128 runs (165 atoms): 109 to 715 s each on 16 vCPUs (AMD EPYC, Intel Xeon).", "HSE06 single point, 4 runs (165 atoms): 461 to 932 s each on 16 vCPUs (AMD EPYC, Intel Xeon)."]}